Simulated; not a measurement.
{"formula": "Au2F5", "space_group": "C2/c", "property": "band gap", "method": {"name": "HSE06, without phonons or spin–orbit coupling", "program": "dft", "known_error": "We have no test on such magnets, and in our tests on 44 magnetic insulators of 3d metals HSE06 missed the measured gap by 0.7 eV on average."}, "notes": ["Whether the gap is direct is judged in the zone of the magnetic cell, which is twice as large as the crystal's primitive cell and folds its bands.", "HSE06 with spin–orbit coupling isn't set up here for magnets.", "Spin–orbit coupling, which is left out, may change this gap.", "The remaining notes are on the crystal's structure and ground state.", "The ground state's band edges weren't searched for again with spin–orbit coupling, so its gap with that may be too wide. The ground state's two gaps alone don't show whether spin–orbit coupling has inverted the bands.", "r²SCAN can choose the wrong magnetic order, or give one to a crystal that really has none."], "caution": "The crystal's structure or ground state is in some doubt; see the notes after the results.", "values": {"band_gap_eV": 0.79, "gap_type": "indirect", "least_direct_gap_eV": 0.83, "band_gap_with_spin_orbit_eV": null, "sizes_of_the_largest_moments_within_atomic_spheres_μB": {"Au": 0.26}}, "structure": {"cell": {"a": 12.997, "b": 4.54, "c": 8.016, "beta": 111.67}, "sites": [["Au", "8f", 0.1539, 0.2287, 0.2928], ["F", "4e", 0, 0.3837, 0.25], ["F", "8f", 0.1258, 0.0952, 0.9288], ["F", "8f", 0.1878, 0.4217, 0.6637]], "relaxed_in": "r²SCAN", "starting_structure": "a calculated one from the Alexandria database"}, "ground_state": {"method": "r²SCAN", "program": "dft", "energy_above_hull_meV_per_atom": 80, "band_gap_eV": 0.17, "band_gap_with_spin_orbit_eV": 0.23, "magnetic_order": "antiferromagnetic"}, "notes_on_the_results": {"notes": ["The remaining notes are on the crystal's structure and ground state.", "The crystal's relaxation moved far from the starting structure.", "Another structure of this formula, one built by analogy with a form of Ag₂F₅, in space group P-1, lies 59 meV per atom below the crystal."]}, "run_times": {"this_property": ["HSE06 single point with band energies, 2 runs (28 atoms, 18 k-points, spin-polarised): 2.5 min (bands at 8 k-points) and 2.8 min (bands at 10 k-points) on 16 vCPUs (Intel Xeon)."]}}